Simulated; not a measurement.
{"series": "Ga in place of P at the dislocations of GaP", "what_changes": "the dislocation", "about": "These values are gathered from the members' own records, and the series may have further members that aren't given here. A pair of members is compared in the methods that have both. The methods disagree on it if two put it in opposite orders, each by more than any stated margin, and it's otherwise too close to tell if one is within that margin. Signs are counted likewise. A percentage is null where the mean size is within the margin. Agreement between methods doesn't show that they're right.", "quantities": [{"quantity": "the binding energy at the best place found, with the Fermi level at mid-gap unless a note says otherwise, in eV (positive for attraction)", "methods_and_checks": ["Plane-wave PAW DFT, on periodic arrays of dislocations 1 to 4 nm apart. r²SCAN relaxed the structures, and the other methods are single points. This kind of calculation missed its small check against measurements. In Si, r²SCAN binds neutral O 44% and neutral B 90% more strongly than measured, and neutral Au 53% more weakly, though measurements average over sites. A weaker check of sites, mostly against images of nitride alloys, passed with 9 of 10: in eight cases in GaN, AlN and diamond (four from one experiment) r²SCAN puts the solute on the observed side of the core, as its size alone would, and in GaN it picks the dislocation that gathers more Al, but not the one that gathers more Mg. Binding energies in other hosts, and the charge levels, are unchecked."], "members": [{"member": "90° Shockley partial (Ga core; double period)", "note": "Its charge is 0 at the core and −1 in the perfect crystal.", "r²SCAN": 1.41, "HSE06": 1.66, "dielectric-dependent r²SCAN hybrid": 1.48}, {"member": "90° Shockley partial (P core; double period)", "note": "Its charge is −2 at the core and −1 in the perfect crystal. In r²SCAN the clean cell would itself take up charge at that Fermi level, so the neutral line isn't the true reference there. Its record lists other doubts.", "r²SCAN": 2.28, "HSE06": 2.29, "dielectric-dependent r²SCAN hybrid": 2.32}, {"member": "30° Shockley partial (Ga core)", "note": "Its charge is 0 at the core and −1 in the perfect crystal.", "r²SCAN": 0.84, "HSE06": 1.04, "dielectric-dependent r²SCAN hybrid": 0.9}, {"member": "30° Shockley partial (P core)", "note": "Its charge is −1 at the core and −1 in the perfect crystal. Its record lists doubts.", "r²SCAN": 1.45, "HSE06": 1.5, "dielectric-dependent r²SCAN hybrid": 1.5}, {"member": "perfect 60° dislocation (Ga core)", "note": "Its charge is −2 at the core and −1 in the perfect crystal. Its record lists doubts.", "r²SCAN": 1.56, "HSE06": 1.58, "dielectric-dependent r²SCAN hybrid": 1.57}, {"member": "perfect 60° dislocation (P core)", "note": "Its charge is 0 at the core and −1 in the perfect crystal.", "r²SCAN": 2.22, "HSE06": 2.46, "dielectric-dependent r²SCAN hybrid": 2.35}, {"member": "Lomer edge dislocation (Ga core)", "note": "Its charge is −1 at the core and −1 in the perfect crystal. Its record lists doubts.", "r²SCAN": 1.22, "HSE06": 1.3, "dielectric-dependent r²SCAN hybrid": 1.25}, {"member": "Lomer edge dislocation (P core)", "note": "Its charge is −2 at the core and −1 in the perfect crystal. Its record lists doubts.", "r²SCAN": 1.72, "HSE06": 1.71, "dielectric-dependent r²SCAN hybrid": 1.76}, {"member": "perfect screw dislocation (glide set)", "note": "Its charge is 0 at the core and −1 in the perfect crystal.", "r²SCAN": 1.49, "HSE06": 1.75, "dielectric-dependent r²SCAN hybrid": 1.58}], "agreement": {"margin": 0.03, "all methods": {"on_each_member's_sign": {"agree": 9, "disagree": 0}, "on_each_pair's_order": {"agree": 31, "disagree": 5}}, "HSE06 against r²SCAN": {"on_each_member's_sign": {"agree": 9, "disagree": 0}, "on_each_pair's_order": {"agree": 31, "disagree": 5}, "mean_difference": 0.122, "mean_absolute_difference_as_percent_of_the_mean_size": 7.9, "mean_absolute_difference_in_changes_between_members_as_percent_of_their_mean_size": 25.2}, "dielectric-dependent r²SCAN hybrid against r²SCAN": {"on_each_member's_sign": {"agree": 9, "disagree": 0}, "on_each_pair's_order": {"agree": 33, "disagree": 0, "too_close_to_tell": 3}, "mean_difference": 0.0578, "mean_absolute_difference_as_percent_of_the_mean_size": 3.7, "mean_absolute_difference_in_changes_between_members_as_percent_of_their_mean_size": 7.8}}}]}